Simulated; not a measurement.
{"formula": "Ca3NiTiO6", "space_group": "R-3c", "property": "magnetic ground state among collinear orders", "method": {"name": "r²SCAN+U (U = 2.4 eV on Ni and 1.4 eV on Ti)", "program": "dft", "known_error": "On oxides and halides with a U in our tests, it told rightly whether a magnet has a net moment or is an antiferromagnet in 158 of 184, missed measured ordered moments by 0.3 μB on average, and gave an order to 10 of 11 that really have none. Its competing phases and elements may have used any of our builds. Put on one zero, their energies agreed within 0.13 meV per atom in nine of ten, but about one magnetic run in fifty ended in another state."}, "notes": ["The moments are spins alone, and a site's is that within a sphere whose radius is about 0.4 of its atom's shortest bond.", "In our tests on oxides of divalent Mn or Ni, the gap in r²SCAN with a U was mostly too narrow, by up to 1.8 eV."], "caution": "Some of these results are doubtful; see the notes after them.", "structure": {"cell": {"a": 9.265, "c": 10.594}, "sites": [["Ca", "18e", 0.3568, 0, 0.25], ["Ni", "6a", 0, 0, 0.25], ["Ti", "6b", 0, 0, 0], ["O", "36f", 0.0315, 0.1827, 0.3897]], "relaxed_in": "r²SCAN+U (U = 2.4 eV on Ni and 1.4 eV on Ti)", "starting_structure": "a calculated one from the Materials Project"}, "values": {"magnetic_order": "ferromagnetic", "kind_of_order_is_decided_in_this_method": false, "net_moment_μB_per_formula_unit": 2.0, "magnetisation_T": 0.18, "site_moments_μB": {"Ni": 1.68, "O": 0.04}, "list_of_orders": [{"order": "spins opposed in none of the Ni–Ni pairs at 5.30 Å, 2/3 at 5.63 Å and 2/3 at 6.41 Å", "energy_meV_per_magnetic_atom": -0.4}, {"order": "spins opposed in half of the Ni–Ni pairs at 5.30 Å, half at 5.63 Å and all at 6.41 Å", "energy_meV_per_magnetic_atom": -0.2}, {"order": "parallel spins", "energy_meV_per_magnetic_atom": 0}, {"order": "spins opposed in half of the Ni–Ni pairs at 5.30 Å, half at 5.63 Å and 1/3 at 6.41 Å", "energy_meV_per_magnetic_atom": 0.0}, {"order": "spins opposed in all of the Ni–Ni pairs at 5.30 Å, 1/3 at 5.63 Å and 2/3 at 6.41 Å", "energy_meV_per_magnetic_atom": 0.2}]}, "ground_state": {"method": "r²SCAN+U", "program": "dft", "energy_above_hull_meV_per_atom": 68}, "notes_on_the_results": {"notes": ["By their coarse meshes of k-points, the list's energies can be several meV off.", "The lowest orders that were compared lie within 1 meV per magnetic atom of each other, so in this method the crystal would order only below about 10 K, if at all, unless other pairs of spins couple more strongly.", "The magnetic order is undecided, since the lowest states are too close to rank with confidence. One of them has opposed spins and no net moment, and the values are for another.", "No state is clearly lower than this one, of those found from seven collinear starts. The list's distances and energies, per Ni, are from rougher runs with fewer k-points, on the structure relaxed from parallel spins. With the full k-points, and relaxed only where that promised a gain, the best other state lies 0.4 meV per Ni lower. That is so slight that parallel spins are shown by convention. In the rougher runs, an opposed order at −0.2 meV per Ni has a gap in r²SCAN+U that is 0.06 eV wider than parallel spins'. The list leaves out further states, from +0.5 up.", "The electrons with a U may settle in several states, and this is the lowest that a search found in this cell."]}}